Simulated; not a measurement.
{"formula": "C12H24Si3", "space_group": "Fdd2", "property": "spin–orbit splittings at the band edges", "method": {"name": "r²SCAN with spin–orbit coupling", "program": "dft", "known_error": "In our tests on 11 semiconductors with no atom heavier than tellurium, r²SCAN's split-off energies were typically 5% under the measured ones (in Carrier and Wei, arXiv:cond-mat/0403409), while its gaps are usually too narrow, and its spin splittings have had only one test against measurement (Sakano et al., arXiv:1205.3005)."}, "notes": ["The bands, and so the gap, were made self-consistent with spin–orbit coupling, with no atom moved.", "Coordinates of k are in the reciprocal axes of the conventional cell.", "The remaining notes are on the crystal's structure and ground state.", "In a crystal of molecules, the gap in r²SCAN+rVV10 was typically 35 to 45% narrower than by G₀W₀ in our tests."], "structure": {"cell": {"a": 18.302, "b": 30.57, "c": 5.721}, "sites": [["Si", "8a", 0, 0, 0], ["Si", "16b", 0.0657, 0.1753, 0.7759], ["C", "16b", -0.006, 0.1563, 0.984], ["C", "16b", 0.0269, 0.2129, 0.5512], ["C", "16b", 0.0459, 0.0416, 0.1867], ["C", "16b", 0.0672, 0.4732, 0.3109], ["C", "16b", 0.1137, 0.4548, 0.1935], ["C", "16b", 0.1098, 0.127, 0.636], ["H", "16b", 0.0046, 0.0588, 0.2898], ["H", "16b", 0.0067, 0.243, 0.631], ["H", "16b", 0.019, 0.3027, -0.038], ["H", "16b", 0.0186, 0.141, 0.1375], ["H", "16b", 0.0411, 0.3171, 0.544], ["H", "16b", 0.0404, 0.3682, 0.3988], ["H", "16b", 0.0676, 0.2212, 0.4188], ["H", "16b", 0.0686, 0.1058, 0.5572], ["H", "16b", 0.0764, 0.0655, 0.084], ["H", "16b", 0.0831, 0.0256, 0.3094], ["H", "16b", 0.1023, 0.3869, 0.7486], ["H", "16b", 0.1098, 0.3575, 0.0132]], "relaxed_in": "r²SCAN+rVV10", "starting_structure": "a measured one from the Crystallography Open Database"}, "values": {"r²SCAN_gap_without_the_coupling_eV": 4.97, "r²SCAN_gap_with_the_coupling_eV": 4.97, "valence_top_at": "near k = (0, 0, 0.42)", "conduction_bottom_at": "near k = (0.92, 0, 0)", "valence_spin_splitting_meV": 0, "conduction_spin_splitting_meV": 1}, "ground_state": {"method": "r²SCAN+rVV10", "program": "dft", "energy_above_hull_meV_per_atom": 142, "magnetic_order": "none"}, "notes_on_the_results": {"notes": ["Without the coupling, neither edge is a threefold level that lies clear of the other bands, so no split-off energy is given.", "Spins at the valence edge: the band's two branches lie within 1 meV of each other. The edge is a valley away from the k-points at which time reversal makes them meet, so it has no linear coefficient.", "Spins at the conduction edge: the band's two branches lie within 1 meV of each other. The edge lies 0.029 Å⁻¹ from the zone-boundary point k = (1, 0, 0), where time reversal makes them meet, and 1.0 meV lower than the band there. That is more than the splitting, so the edge has been moved by something else, and no linear coefficient describes it.", "The remaining notes are on the crystal's structure and ground state.", "Its volume ends 8% smaller than in the measured structure from which it began. The calculation leaves out thermal and zero-point expansion."]}, "run_times": {"this_property": ["r²SCAN single point, 2 runs (78 atoms): 13 s (20 k-points) and 26 s (81 k-points) on 16 vCPUs (AMD EPYC).", "r²SCAN single point with band energies, 3 runs (78 atoms, 20 k-points): from 22 s (bands at 7 k-points) to 32 s (bands at 32 k-points) on 16 vCPUs, summing to 80 s.", "r²SCAN+SOC single point with band energies (78 atoms, 20 k-points, with a search for the band edges over many further k-points): 3.8 min on 16 vCPUs (Intel Xeon).", "Together these used 92 vCPU-minutes."]}}